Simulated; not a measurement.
{"formula": "YPS4", "space_group": "I4_1/acd", "property": "Bader charges", "method": {"name": "r²SCAN, with Bader's analysis of the density", "program": "our DFT code", "known_error": "In our tests on over 100 crystals, our DFT code's and VASP's mean charges of an element differed by 0.01 e in the median, and by about 0.3 e at most, in perchlorates, where our DFT code's match a calculation with all the electrons."}, "notes": ["A Bader charge is not an oxidation state: in a salt it's usually smaller, and in an alloy it also counts how the atoms share the space.", "Our own script averages the atoms' charges, and gives any maximum of the density on a bond between two like atoms of a non-metal or metalloid to those atoms.", "The remaining notes are on the crystal's structure and ground state.", "The gap in r²SCAN is typically 20 to 30% too narrow, by our tests."], "caution": "The crystal's structure or ground state is in some doubt; see the notes after the results.", "structure": {"origin_choice": 2, "cell": {"a": 10.74, "c": 19.095}, "sites": [["Y", "8a", 0, 0.25, 0.375], ["Y", "8b", 0, 0.25, 0.125], ["P", "16e", 0.0377, 0, 0.25], ["S", "32g", 0.0661, 0.0043, 0.8391], ["S", "32g", 0.0882, 0.1133, 0.0034]], "relaxed_in": "r²SCAN", "starting_structure": "a measured one from the Crystallography Open Database"}, "values": {"mean_charges_e": {"Y": 2.07, "P": 1.68, "S": -0.94}, "mean_basin_volumes_Å3": {"Y": 15.0, "P": 9.8, "S": 28.2}}, "ground_state": {"method": "r²SCAN", "program": "our DFT code", "energy_above_hull_meV_per_atom": 0, "magnetic_order": "none"}, "notes_on_the_results": {"notes": ["The remaining notes are on the crystal's structure and ground state.", "Only estimates put some other structures of this formula higher, so one may still be lower. They rest on stored DFT results in our DFT code's r²SCAN+rVV10, shifted by a fit to the scale of our DFT code's r²SCAN. Only the shift depends on structures that a learned potential relaxed."]}, "run_times": {"this_property": ["Our DFT code, r²SCAN single point with Bader charges (48 atoms, 36 k-points): 25 s on 16 vCPUs (AMD EPYC)."]}}